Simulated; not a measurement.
{"formula": "K2Fe(SO4)2·2H2O", "space_group": "P-1", "property": "band gap", "method": {"name": "HSE06, without phonons or spin–orbit coupling", "program": "dft", "known_error": "In our tests on 44 magnetic insulators of 3d metals, HSE06 missed the measured gap, mostly an edge of absorption, by 0.7 eV on average, and was usually too wide."}, "notes": ["Whether the gap is direct is judged in the zone of the magnetic cell, which is twice as large as the crystal's primitive cell and folds its bands.", "Excitations within a partly filled d shell can absorb light far below this gap.", "The remaining notes are on the crystal's structure and ground state.", "r²SCAN+U can choose the wrong magnetic order, or give one to a crystal that really has none."], "values": {"band_gap_eV": 4.35, "gap_type": "direct", "least_direct_gap_eV": 4.35, "sizes_of_the_largest_moments_within_atomic_spheres_μB": {"Fe": 3.5}}, "structure": {"cell": {"a": 5.384, "b": 6.466, "c": 7.277, "alpha": 110.37, "beta": 95.7, "gamma": 105.89}, "sites": [["K", "2i", 0.2841, 0.6777, 0.2618], ["Fe", "1a", 0, 0, 0], ["H", "2i", 0.1334, 0.9649, 0.6725], ["H", "2i", 0.1646, 0.1611, 0.3969], ["S", "2i", 0.3618, 0.6923, 0.7772], ["O", "2i", 0.0355, 0.0152, 0.3011], ["O", "2i", 0.1576, 0.7265, 0.9011], ["O", "2i", 0.2696, 0.4487, 0.6324], ["O", "2i", 0.4015, 0.857, 0.6749], ["O", "2i", 0.3877, 0.261, 0.0847]], "relaxed_in": "r²SCAN+U (U = 2.5 eV on Fe)", "starting_structure": "a calculated one from the Materials Project"}, "ground_state": {"method": "r²SCAN+U", "program": "dft", "energy_above_hull_meV_per_atom": 0, "band_gap_eV": 3.65, "magnetic_order": "antiferromagnetic"}, "run_times": {"this_property": ["HSE06 single point with band energies (38 atoms, 12 k-points, bands at 7 k-points, spin-polarised): 2.2 min on 16 vCPUs (AMD EPYC)."]}}